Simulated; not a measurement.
{"formula": "TiP4O12", "space_group": "C2/c", "property": "band gap under pressure", "method": {"name": "r²SCAN, from cells of slightly less and more volume with the shape and atoms relaxed, at 0 K", "program": "dft", "known_error": "In our tests of r²SCAN on nine mostly stiff crystals without moments, the gap's dE/d ln V was on average 1.0 eV from the measured one and its dE/dP 7 meV per GPa, though a soft crystal's error per GPa can be many times that."}, "notes": ["The remaining notes are on the crystal's structure and ground state.", "The gap in r²SCAN is typically 20 to 30% too narrow, by our tests."], "caution": "The crystal's structure or ground state is in some doubt; see the notes after the results.", "values": {"gap_slope_with_pressure_meV_per_GPa": 51.1, "gap_slope_with_log_volume_eV": -1.34, "least_direct_gap_slope_with_log_volume_eV": -1.5, "hydrostatic_bulk_modulus_GPa": 26.3}, "structure": {"cell": {"a": 11.85, "b": 8.28, "c": 10.081, "beta": 119.85}, "sites": [["Ti", "4e", 0, 0.0497, 0.25], ["P", "8f", 0.0015, 0.258, 0.9749], ["P", "8f", 0.2004, 0.4863, 0.1915], ["O", "8f", 0.0257, 0.2142, 0.3991], ["O", "8f", 0.0328, 0.1207, 0.9029], ["O", "8f", 0.1134, 0.3536, 0.657], ["O", "8f", 0.118, 0.3826, 0.0366], ["O", "8f", 0.1811, 0.0393, 0.317], ["O", "8f", 0.2175, 0.4082, 0.3294]], "relaxed_in": "r²SCAN", "starting_structure": "a calculated one from the Materials Project"}, "ground_state": {"method": "r²SCAN", "program": "dft", "energy_above_hull_meV_per_atom": 23, "band_gap_eV": 2.91, "magnetic_order": "none"}, "notes_on_the_results": {"notes": ["With 2% less and more volume (steps of 0.02 in ln V), and the shape and atoms relaxed, the pressure changes by +0.56 and −0.49 GPa, which is a bulk modulus of 26.3 GPa. Each 1% of volume changes a by 0.29%, b by 0.24% and c by 0.53%, and the angles too.", "The r²SCAN gap changes by +28 meV when squeezed and by −26 meV when stretched, so dE/d ln V is −1.34 eV and dE/dP is 51.1 meV per GPa.", "The least direct gap changes by +32 meV when squeezed and by −28 meV when stretched, so its dE/d ln V is −1.50 eV and its dE/dP is 57.1 meV per GPa.", "The remaining notes are on the crystal's structure and ground state.", "Another structure of this formula, one from the Materials Project in space group Pbcn, lies 5 meV per atom below the crystal."]}, "run_times": {"this_property": ["r²SCAN relaxation in a fixed cell, 9 runs (34 atoms, 100 k-points): from 20 s (2 steps) to 57 s (9 steps) on 16 vCPUs, summing to 6.0 min.", "r²SCAN single point with band energies, 3 runs (34 atoms, 30 k-points, bands at 36 k-points): 11 to 30 s each on 16 vCPUs, summing to 52 s.", "Together these used 1.8 vCPU-hours."]}}